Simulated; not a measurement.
{"subject": "Diffusion of W in place of Al, with one Al vacancy, along the Σ3 (112)[1-10] symmetric tilt boundary of RhAl (CsCl type)", "series": ["Vacancies, alone or with a guest, diffusing along the Σ3 (112)[1-10] symmetric tilt boundary of RhAl (CsCl type), in which the moving element changes", "Diffusion of W in place of Al, with one Al vacancy, along grain boundaries of RhAl (CsCl type), in which the boundary changes"], "method": "Plane-wave PAW r²SCAN, at a cutoff of 450 eV, with no spin–orbit coupling, zero-point energy, tunnelling or entropy. The periodic cell has 192 sites and one defect, 9.9 Å from its images. Its size is fixed, as are the atoms at its second boundary, 14.8 Å away. The perfect crystal's cell has 128 sites, and meshes that are about as dense. A learned potential proposed the defect's forms and the hops between them, some of several atoms at once, within about 4.5 Å of the boundary. An optimiser of ours then relaxed on r²SCAN's forces the forms that might be lowest, and the forms and saddles of the lowest routes, aiming at 0.03 eV/Å, on 4 k-points and with a Gaussian smearing of 0.25 eV. Those runs had no spin. It passed by those of the host's hops that the potential, corrected by the case's DFT results, put about 0.3 eV or more under their route's top. Hops in which atoms pass from site to site in a ring round the cell, or that take an antisite about half its width from the rest of the defect, were left out. Each relaxed hop was traced from end to end, in steps that move no atom by more than about 1 Å, so a short one may have no points but its ends and its top. No frequencies were calculated. Each energy is a single point on 22 k-points, with a search for lower electronic states, extrapolated from a smearing of 0.15 eV. There the program solves a few k-points and interpolates to the rest, and the search's trials take a coarser mesh. The other methods are such single points on r²SCAN's deciding structures, on 22 k-points, scaled to their own volume of RhAl: PBEsol (360 eV, lengths × 0.9977) and RPBE (360 eV, lengths × 1.0142). Lengths, charges and moments are r²SCAN's. A route is a chain of hops that carries W on without end, at least partly along the named direction, and its migration barrier is its highest point over that defect's lowest form. A guest and its vacancy or extra atom travel together, within about half the cell's width, so routes on which they part are left out. Of the host's atoms only Al was sent from site to site, so forms and routes with antisites weren't sought, though any that turned up count. They could raise or lower the barrier. Each migration barrier counts from the lowest state in its own cell, so where the boundary binds the mover it can have a higher one than the crystal and still carry more.", "known_errors": "In random cases without a gap, a second search, twice as hard and on another potential, changed the easiest direction's value by 0.03 eV on average (2% of the mean value), and by over 0.1 eV in 4 of 32, and the other direction's by 0.02 eV on average (1% of the mean value), and by over 0.1 eV in 3 of 32. In tests, mostly of metals' grain boundaries, a new search in a cell of about twice the area changed the easiest direction's value by 0.15 eV on average (8% of the mean value), and by over 0.1 eV in 7 of 12, and the other direction's by 0.13 eV on average (6% of the mean value), and by over 0.1 eV in 3 of 11. One ordered boundary or interface at 0 K isn't a real one, which is more disordered and has many routes. ", "lab_check": "Too few measurements could be compared to pass or fail our migration barriers in conducting compounds. The mean error of r²SCAN was 1.56 eV for 3 loosely measured activation energies of guests in films of TiN (205% of their size, with all of ours too high). Such measurements disagree widely, and a film may have open gaps between its grains.", "clean_boundary": {"method": "r²SCAN", "crystal": "CsCl type", "sigma": 3, "disorientation_deg": 60.0, "energy_J_m2": 0.646, "excess_volume_A": 0.18, "work_of_separation_J_m2": 3.93, "roomiest_hole_radius_A": 1.9, "roomiest_hole_radius_in_the_bulk_A": 1.67, "repeat_in_coincidence_cells": 1, "found_by": "A search of 1,212 trials on interatomic potentials, ranked by the learned PET-MAD, varied the grains' slide, the boundary's number of atoms and its repeat, at the crystal's composition. r²SCAN relaxed the lowest candidates, and this is the lowest of those that ended soundly, or the simplest that ties with it."}, "doubts": ["Some of these results are doubtful; see the notes after them."], "in_the_perfect_crystal": [{"defect": "W in place of Al, with one Al vacancy", "searched": {"PET-MAD": {"starts": 20, "forms": 4, "paths": 4}, "r²SCAN": {"forms": 3, "paths": 1}}, "forms": [{"form": "A", "W": {"neighbours_A": {"Rh": [2.54, 2.54, 2.54, 2.54, 2.63, 2.63, 2.63, 2.63], "Al": [2.99, 3.0, 3.0, 3.0, 3.08]}, "next_atom_beyond_those_A": 4.14, "Voronoi_volume_A3": 13.7, "from_the_nearest_Al_site_A": 0.08, "Bader_charge_e": 1.02}, "emptiest_Al_site_before_it_was_emptied": {"neighbours_A": {"Rh": [2.58, 2.58, 2.58, 2.58, 2.58, 2.58, 2.58, 2.58], "Al": [2.98, 2.98, 2.98, 2.98, 2.98, 2.98]}, "next_atom_beyond_those_A": 4.21, "Voronoi_volume_A3": 13.2}, "nearest_atom_to_that_site_now_A": 2.58, "W_to_that_A": 2.9, "over_the_lowest_form_eV": {"r²SCAN": 0.0}}], "main_hops": [{"hop": 1, "between_forms": ["A", "A"], "atoms_that_move_A": [["W", 2.82]], "W_at_the_top": {"neighbours_A": {"Rh": [2.28, 2.38, 2.38, 2.53]}, "next_atom_beyond_those_A": 3.04, "Voronoi_volume_A3": 17.3, "Bader_charge_e": 0.98, "moment_muB": 0.62}, "top_over_its_two_ends_eV": {"r²SCAN": [3.74, 3.74]}, "top_over_the_lowest_form_eV": {"r²SCAN": 3.74}}], "lowest_route_in_any_direction": {"hops_in_a_repeat": 5, "repeat_A": 2.98, "highest_hop": 1, "migration_barrier_eV": {"r²SCAN": 3.74, "PBEsol": 3.69, "RPBE": 3.37}}}], "at_the_boundary": [{"defect": "W in place of Al, with one Al vacancy", "searched": {"PET-MAD": {"starts": 76, "forms": 60, "paths": 149}, "r²SCAN": {"forms": 14, "paths": 9}}, "forms": [{"form": "A", "W": {"height_A": 0.05, "neighbours_A": {"Rh": [2.52, 2.57, 2.61, 2.63, 2.63, 2.63, 2.65, 2.66], "Al": [2.95, 3.02, 3.06, 3.07, 3.13]}, "next_atom_beyond_those_A": 4.12, "Voronoi_volume_A3": 14.2, "from_the_nearest_Al_site_A": 0.07, "Bader_charge_e": 1.0}, "emptiest_Al_site_before_it_was_emptied": {"height_A": 1.34, "neighbours_A": {"Rh": [2.56, 2.56, 2.56, 2.57, 2.6, 2.64, 2.64], "Al": [2.68, 2.93, 2.93, 2.96, 3.03, 3.03]}, "next_atom_beyond_those_A": 3.73, "Voronoi_volume_A3": 13.7}, "nearest_atom_to_that_site_now_A": 2.37, "W_to_that_A": 2.98, "over_the_lowest_form_eV": {"r²SCAN": 0.0}}, {"form": "B", "W": {"height_A": 0.01, "neighbours_A": {"Rh": [2.54, 2.59, 2.6, 2.62, 2.62, 2.64, 2.65, 2.66], "Al": [3.03, 3.04, 3.04, 3.05, 3.08, 3.1]}, "next_atom_beyond_those_A": 4.18, "Voronoi_volume_A3": 14.0, "from_the_nearest_Al_site_A": 0.04, "Bader_charge_e": 1.01}, "emptiest_Al_site_before_it_was_emptied": {"height_A": 1.34, "neighbours_A": {"Rh": [2.56, 2.56, 2.56, 2.57, 2.6, 2.64, 2.64], "Al": [2.68, 2.93, 2.93, 2.96, 3.03, 3.03]}, "next_atom_beyond_those_A": 3.73, "Voronoi_volume_A3": 13.7}, "nearest_atom_to_that_site_now_A": 2.37, "W_to_that_A": 4.25, "over_the_lowest_form_eV": {"r²SCAN": 0.04}}, {"form": "C", "W": {"height_A": 2.4, "neighbours_A": {"Rh": [2.47, 2.53, 2.55, 2.57, 2.59, 2.63, 2.69, 2.69], "Al": [2.97, 3.02, 3.04, 3.05, 3.12]}, "next_atom_beyond_those_A": 4.12, "Voronoi_volume_A3": 13.8, "from_the_nearest_Al_site_A": 0.12, "Bader_charge_e": 1.03}, "emptiest_Al_site_before_it_was_emptied": {"height_A": 1.34, "neighbours_A": {"Rh": [2.56, 2.56, 2.56, 2.57, 2.6, 2.64, 2.64], "Al": [2.68, 2.93, 2.93, 2.96, 3.03, 3.03]}, "next_atom_beyond_those_A": 3.73, "Voronoi_volume_A3": 13.7}, "nearest_atom_to_that_site_now_A": 2.39, "W_to_that_A": 2.83, "over_the_lowest_form_eV": {"r²SCAN": 0.19}}, {"form": "D", "W": {"height_A": 1.29, "neighbours_A": {"Rh": [2.54, 2.57, 2.57, 2.58, 2.59, 2.66, 2.66], "Al": [2.69, 3.0, 3.01, 3.03, 3.1]}, "next_atom_beyond_those_A": 3.68, "Voronoi_volume_A3": 14.2, "from_the_nearest_Al_site_A": 0.07, "Bader_charge_e": 0.75}, "emptiest_Al_site_before_it_was_emptied": {"height_A": 2.48, "neighbours_A": {"Rh": [2.53, 2.53, 2.57, 2.59, 2.62, 2.62, 2.62, 2.62], "Al": [2.93, 2.93, 2.99, 2.99, 3.01, 3.03]}, "next_atom_beyond_those_A": 4.21, "Voronoi_volume_A3": 13.3}, "nearest_atom_to_that_site_now_A": 2.49, "W_to_that_A": 2.9, "over_the_lowest_form_eV": {"r²SCAN": 0.5}}, {"form": "E", "W": {"height_A": 1.27, "neighbours_A": {"Rh": [2.52, 2.59, 2.61, 2.62, 2.62, 2.63, 2.64], "Al": [2.67, 2.98, 2.99, 3.02, 3.02, 3.05]}, "next_atom_beyond_those_A": 3.65, "Voronoi_volume_A3": 13.9, "from_the_nearest_Al_site_A": 0.11, "Bader_charge_e": 0.69}, "emptiest_Al_site_before_it_was_emptied": {"height_A": 2.48, "neighbours_A": {"Rh": [2.53, 2.53, 2.57, 2.59, 2.62, 2.62, 2.62, 2.62], "Al": [2.93, 2.93, 2.99, 2.99, 3.01, 3.03]}, "next_atom_beyond_those_A": 4.21, "Voronoi_volume_A3": 13.3}, "nearest_atom_to_that_site_now_A": 2.51, "W_to_that_A": 4.17, "over_the_lowest_form_eV": {"r²SCAN": 0.59}}, {"form": "F", "W": {"height_A": 1.43, "neighbours_A": {"Rh": [2.42, 2.67, 2.71, 2.78, 2.81, 3.18, 3.24], "Al": [2.62, 2.69, 2.69, 2.76, 3.0]}, "next_atom_beyond_those_A": 3.62, "Voronoi_volume_A3": 15.8, "from_the_nearest_Al_site_A": 2.19, "Bader_charge_e": 0.04, "moment_muB": 0.38}, "antisites": ["Rh on Al, 4.2 Å from the empty site", "W on Rh, 2.5 Å from the empty site"], "element_of_the_empty_site": "Al", "emptiest_Al_site_before_it_was_emptied": {"height_A": 1.34, "neighbours_A": {"Rh": [2.56, 2.56, 2.56, 2.57, 2.6, 2.64, 2.64], "Al": [2.68, 2.93, 2.93, 2.96, 3.03, 3.03]}, "next_atom_beyond_those_A": 3.73, "Voronoi_volume_A3": 13.7}, "nearest_atom_to_that_site_now_A": 0.54, "W_to_that_A": 2.78, "host_atoms_well_off_their_sites": 1, "over_the_lowest_form_eV": {"r²SCAN": 1.68}}, {"form": "G", "W": {"height_A": 1.29, "neighbours_A": {"Rh": [2.37, 2.58, 2.8, 2.88], "Al": [2.62, 2.68, 2.69, 2.77, 2.8]}, "next_atom_beyond_those_A": 3.09, "Voronoi_volume_A3": 15.5, "from_the_nearest_Al_site_A": 2.45, "Bader_charge_e": -0.23, "moment_muB": 0.25}, "antisites": ["Rh on Al, 4.2 Å from the empty site", "W on Rh, 2.6 Å from the empty site"], "element_of_the_empty_site": "Al", "emptiest_Al_site_before_it_was_emptied": {"height_A": 2.48, "neighbours_A": {"Rh": [2.53, 2.53, 2.57, 2.59, 2.62, 2.62, 2.62, 2.62], "Al": [2.93, 2.93, 2.99, 2.99, 3.01, 3.03]}, "next_atom_beyond_those_A": 4.21, "Voronoi_volume_A3": 13.3}, "nearest_atom_to_that_site_now_A": 0.24, "W_to_that_A": 2.6, "host_atoms_well_off_their_sites": 1, "over_the_lowest_form_eV": {"r²SCAN": 2.08}}, {"form": "H", "W": {"height_A": 1.25, "neighbours_A": {"Rh": [2.35, 2.36, 2.58], "Al": [2.65, 2.71, 2.71, 2.72, 2.75]}, "next_atom_beyond_those_A": 2.96, "Voronoi_volume_A3": 13.8, "from_the_nearest_Al_site_A": 2.57, "Bader_charge_e": -0.13}, "antisites": ["Rh on Al, 2.6 Å from the empty site", "Rh on Al, 2.6 Å from the empty site", "W on Rh, 2.9 Å from the empty site"], "element_of_the_empty_site": "Rh", "emptiest_Al_site_before_it_was_emptied": {"height_A": 2.48, "neighbours_A": {"Rh": [2.53, 2.53, 2.57, 2.59, 2.62, 2.62, 2.62, 2.62], "Al": [2.93, 2.93, 2.99, 2.99, 3.01, 3.03]}, "next_atom_beyond_those_A": 4.21, "Voronoi_volume_A3": 13.3}, "nearest_atom_to_that_site_now_A": 0.32, "W_to_that_A": 2.59, "host_atoms_well_off_their_sites": 2, "over_the_lowest_form_eV": {"r²SCAN": 2.26}}], "main_hops": [{"hop": 1, "between_forms": ["G", "E"], "atoms_that_move_A": [["W", 2.37], ["Rh", 2.3]], "W_at_the_top": {"height_A": 1.21, "neighbours_A": {"Rh": [2.39, 2.59, 2.61, 2.68], "Al": [2.64, 2.64, 2.72, 2.93, 2.97]}, "next_atom_beyond_those_A": 3.29, "Voronoi_volume_A3": 16.2, "Bader_charge_e": 0.05}, "top_over_its_two_ends_eV": {"r²SCAN": [0.3, 1.78]}, "top_over_the_lowest_form_eV": {"r²SCAN": 2.37}}, {"hop": 2, "between_forms": ["F", "H"], "atoms_that_move_A": [["Rh", 2.21]], "Rh_at_the_top": {"height_A": 2.4, "neighbours_A": {"W": [2.33], "Al": [2.53, 2.56, 2.61], "Rh": [2.6, 2.69, 2.88]}, "next_atom_beyond_those_A": 3.11, "Voronoi_volume_A3": 16.3, "Bader_charge_e": -1.02}, "top_over_its_two_ends_eV": {"r²SCAN": [1.32, 0.75]}, "top_over_the_lowest_form_eV": {"r²SCAN": 3.01}}, {"hop": 3, "between_forms": ["D", "C"], "atoms_that_move_A": [["W", 2.8]], "W_at_the_top": {"height_A": 1.47, "neighbours_A": {"Rh": [2.31, 2.36, 2.4, 2.6]}, "next_atom_beyond_those_A": 2.91, "Voronoi_volume_A3": 17.3, "Bader_charge_e": 0.87, "moment_muB": 0.51}, "top_over_its_two_ends_eV": {"r²SCAN": [2.61, 2.92]}, "top_over_the_lowest_form_eV": {"r²SCAN": 3.11}}], "lowest_route_along_[1-10]": {"hops_in_a_repeat": 14, "repeat_A": {"[1-10]": 4.21, "[11-1]": 0.0}, "highest_hop": 2, "migration_barrier_eV": {"r²SCAN": 3.01, "PBEsol": 2.9, "RPBE": 2.67}}, "lowest_route_along_[11-1]": {"hops_in_a_repeat": 13, "repeat_A": {"[1-10]": 4.21, "[11-1]": 5.16}, "highest_hop": 3, "migration_barrier_eV": {"r²SCAN": 3.11, "PBEsol": 3.17, "RPBE": 2.85}}}], "result": {"in the perfect crystal": {"migration_barrier_eV": {"r²SCAN": 3.74, "PBEsol": 3.69, "RPBE": 3.37}}, "along [1-10]": {"migration_barrier_eV": {"r²SCAN": 3.01, "PBEsol": 2.9, "RPBE": 2.67}}, "along [11-1]": {"migration_barrier_eV": {"r²SCAN": 3.11, "PBEsol": 3.17, "RPBE": 2.85}}, "segregation_energy_eV_negative_if_bound": {"r²SCAN": -0.61, "PBEsol": -0.66, "RPBE": -0.55}, "easiest_top_over_the_lowest_state_in_the_perfect_crystal_eV": {"r²SCAN": 2.39, "PBEsol": 2.25, "RPBE": 2.12}, "easiest_direction_less_the_perfect_crystal_eV": {"r²SCAN": -0.74, "PBEsol": -0.79, "RPBE": -0.71}, "agreement": "The methods agree on the sign. In r²SCAN, PBEsol and RPBE the migration barrier is lower along the boundary. They span 0.08 eV, or 10% of the largest.", "with_the_segregation_energy_counted": {"about": "That difference plus the segregation energy is the change in the activation energy of the flux that this defect carries, while it's dilute and in equilibrium with the perfect crystal. A strongly bound one soon fills its sites, and then gains less. Another defect may carry more.", "easiest_direction_less_the_perfect_crystal_eV": {"r²SCAN": -1.35, "PBEsol": -1.44, "RPBE": -1.25}, "agreement": "The methods agree on the sign. In r²SCAN, PBEsol and RPBE that flux has a lower activation energy along the boundary. They span 0.19 eV, or 13% of the largest."}, "log10_rates": {"about": "The common logarithm of (kT/h) exp(−E/kT), per second, with that migration barrier as E. The prefactor is assumed, and entropies and correlation are left out, so it may be off by a few powers of ten. It's for a defect that is already there.", "at_100_C": {"easiest direction": {"r²SCAN": -27.8, "PBEsol": -26.3, "RPBE": -23.2, "spread": 4.6}, "perfect crystal": {"r²SCAN": -37.6, "PBEsol": -36.9, "RPBE": -32.6, "spread": 5.0}}, "at_400_C": {"easiest direction": {"r²SCAN": -9.4, "PBEsol": -8.6, "RPBE": -6.8, "spread": 2.6}, "perfect crystal": {"r²SCAN": -14.9, "PBEsol": -14.5, "RPBE": -12.1, "spread": 2.8}}}}, "structures": {"of": "W in place of Al, with one Al vacancy, at the boundary, relaxed in r²SCAN", "cell_A": [[8.4246, 5.159, 0.0], [-8.4246, 5.159, 0.0], [0.0, 0.0, 29.5467]], "boundary_at_z_A": 14.77, "symbols": "Rh Rh Rh Rh Rh Rh Rh Rh Rh Rh Rh Rh Al Al Al Al Al Al Al Al Al Al Al Al Rh Rh Rh Rh Rh Rh Rh Rh Rh Rh Rh Rh Rh Rh Rh Rh Rh Rh Rh Rh Rh Rh Rh Rh Rh Rh Rh Rh Rh Rh Rh Rh Rh Rh Rh Rh Rh Rh Rh Rh Rh Rh Rh Rh Rh Rh Rh Rh Rh Rh Rh Rh Rh Rh Rh Rh Rh Rh Rh Rh Rh Rh Rh Rh Rh Rh Rh Rh Rh Rh Rh Rh Rh Rh Rh Rh Rh Rh Rh Rh Rh Rh Rh Rh Al Al Al Al Al Al Al Al Al Al Al Al Al Al Al Al Al Al Al Al Al Al Al Al Al Al Al Al Al Al Al Al Al Al Al Al Al Al Al Al Al Al Al Al Al Al Al Al Al Al Al Al Al Al Al Al Al Al Al Al Al Al Al Al Al Al Al Al Al Al Al Al Al Al Al Al Al Al Al Al Al Al W", "lowest_form_A": [[-2.11, 7.79, 0.0], [-4.21, 9.49, 1.37], [-4.21, 9.49, 28.17], [2.11, 2.63, 0.0], [0.0, 4.33, 1.37], [0.0, 4.33, 28.17], [2.11, 7.79, 0.0], [0.0, 9.49, 1.37], [0.0, 9.49, 28.17], [6.32, 7.79, 0.0], [4.21, 9.49, 1.37], [4.21, 9.49, 28.17], [-2.11, 5.2, 0.0], [-4.21, 6.93, 1.34], [-4.21, 6.93, 28.21], [2.11, 0.04, 0.0], [0.0, 1.77, 1.34], [0.0, 1.77, 28.21], [2.11, 5.2, 0.0], [0.0, 6.93, 1.34], [0.0, 6.93, 28.21], [6.32, 5.2, 0.0], [4.21, 6.93, 1.34], [4.21, 6.93, 28.21], [-2.1, 6.06, 2.51], [-4.21, 7.75, 3.78], [-2.1, 9.47, 4.96], [-4.21, 6.03, 6.19], [-2.1, 7.74, 7.39], [-4.21, 9.47, 8.6], [-2.08, 6.01, 9.82], [-4.19, 7.74, 11.01], [-2.11, 9.44, 12.28], [-4.2, 6.02, 13.42], [-2.03, 7.71, 14.79], [-4.2, 5.99, 16.14], [-2.12, 9.41, 17.26], [-4.2, 7.73, 18.51], [-2.1, 6.0, 19.72], [-4.21, 9.45, 20.94], [-2.1, 7.73, 22.16], [-4.21, 6.02, 23.36], [-2.11, 9.47, 24.59], [-4.21, 7.75, 25.77], [-2.11, 6.05, 27.03], [2.11, 0.9, 2.51], [0.0, 2.59, 3.78], [2.11, 4.32, 4.96], [0.0, 0.87, 6.18], [2.11, 2.58, 7.4], [0.01, 4.3, 8.61], [2.1, 0.86, 9.83], [0.01, 2.57, 11.01], [2.12, 4.3, 12.27], [-0.04, 0.84, 13.41], [1.98, 2.5, 14.8], [-0.06, 0.81, 16.13], [2.13, 4.27, 17.26], [0.01, 2.56, 18.54], [2.11, 0.85, 19.71], [0.01, 4.29, 20.94], [2.11, 2.58, 22.15], [0.0, 0.86, 23.36], [2.11, 4.31, 24.59], [0.0, 2.59, 25.77], [2.11, 0.89, 27.03], [2.11, 6.06, 2.51], [0.0, 7.75, 3.78], [2.11, 9.48, 4.96], [0.0, 6.02, 6.18], [2.11, 7.75, 7.39], [0.0, 9.46, 8.6], [2.12, 6.02, 9.82], [0.0, 7.74, 11.0], [2.11, 9.46, 12.26], [-0.0, 6.02, 13.4], [2.12, 7.7, 14.77], [0.01, 5.99, 16.15], [2.11, 9.43, 17.28], [-0.0, 7.73, 18.54], [2.11, 6.0, 19.72], [0.0, 9.45, 20.94], [2.11, 7.74, 22.15], [0.0, 6.02, 23.36], [2.11, 9.47, 24.59], [0.0, 7.75, 25.77], [2.11, 6.05, 27.03], [6.32, 6.06, 2.51], [4.21, 7.76, 3.78], [6.32, 9.48, 4.96], [4.22, 6.03, 6.18], [6.32, 7.75, 7.39], [4.22, 9.47, 8.61], [6.32, 6.01, 9.81], [4.21, 7.74, 11.01], [6.34, 9.44, 12.26], [4.27, 6.02, 13.42], [6.32, 7.7, 14.78], [4.26, 5.95, 16.11], [6.32, 9.42, 17.28], [4.21, 7.72, 18.53], [6.32, 6.0, 19.73], [4.21, 9.45, 20.94], [6.32, 7.74, 22.16], [4.21, 6.02, 23.36], [6.32, 9.47, 24.59], [4.21, 7.75, 25.77], [6.32, 6.05, 27.03], [-2.11, 8.62, 2.48], [-4.21, 5.18, 3.73], [-2.1, 6.89, 4.95], [-4.21, 8.61, 6.18], [-2.1, 5.17, 7.4], [-4.21, 6.89, 8.64], [-2.11, 8.59, 9.82], [-4.21, 10.28, 11.08], [-2.13, 6.89, 12.3], [-4.26, 8.51, 15.81], [-2.11, 6.85, 17.25], [-4.21, 10.29, 18.49], [-2.11, 8.58, 19.73], [-4.21, 6.87, 20.92], [-2.1, 5.16, 22.15], [-4.21, 8.6, 23.37], [-2.1, 6.88, 24.6], [-4.21, 5.18, 25.82], [-2.11, 8.62, 27.06], [2.11, 3.46, 2.48], [0.0, 0.02, 3.73], [2.11, 1.73, 4.95], [0.01, 3.45, 6.18], [2.11, 0.01, 7.4], [0.01, 1.72, 8.61], [2.13, 3.44, 9.85], [0.03, 5.14, 11.06], [2.17, 1.76, 12.32], [0.01, 3.43, 13.43], [2.11, 5.1, 14.74], [-0.0, 3.4, 16.12], [2.13, 1.71, 17.25], [0.01, 5.13, 18.49], [2.12, 3.43, 19.7], [0.0, 1.71, 20.94], [2.11, -0.0, 22.15], [0.0, 3.44, 23.37], [2.11, 1.72, 24.6], [0.0, 0.02, 25.82], [2.11, 3.46, 27.06], [2.11, 8.62, 2.48], [0.0, 5.18, 3.73], [2.11, 6.89, 4.95], [0.0, 8.61, 6.18], [2.11, 5.17, 7.39], [0.01, 6.88, 8.6], [2.11, 8.6, 9.83], [-0.01, 10.3, 11.05], [2.11, 6.88, 12.28], [0.04, 8.56, 13.42], [2.13, 10.28, 14.76], [0.03, 8.54, 16.11], [2.11, 6.86, 17.25], [-0.01, 10.29, 18.5], [2.11, 8.59, 19.71], [0.0, 6.87, 20.94], [2.11, 5.16, 22.15], [0.0, 8.6, 23.37], [2.11, 6.88, 24.6], [0.0, 5.17, 25.82], [2.11, 8.62, 27.06], [6.32, 8.62, 2.48], [4.21, 5.18, 3.73], [6.32, 6.89, 4.95], [4.22, 8.62, 6.18], [6.32, 5.17, 7.39], [4.22, 6.88, 8.6], [6.33, 8.6, 9.83], [4.22, 10.33, 11.06], [6.32, 6.89, 12.26], [4.22, 8.59, 13.42], [6.32, 10.28, 14.77], [4.21, 8.55, 16.11], [6.31, 6.87, 17.28], [4.22, 10.3, 18.5], [6.32, 8.59, 19.71], [4.21, 6.87, 20.94], [6.32, 5.16, 22.16], [4.21, 8.6, 23.37], [6.32, 6.88, 24.6], [4.21, 5.17, 25.82], [6.32, 8.62, 27.06], [-2.11, 10.22, 14.73]], "top_of_the_easiest_route_A": [[-2.11, 7.79, 0.0], [-4.21, 9.49, 1.37], [-4.21, 9.49, 28.17], [2.11, 2.63, 0.0], [0.0, 4.33, 1.37], [0.0, 4.33, 28.17], [2.11, 7.79, 0.0], [0.0, 9.49, 1.37], [0.0, 9.49, 28.17], [6.32, 7.79, 0.0], [4.21, 9.49, 1.37], [4.21, 9.49, 28.17], [-2.11, 5.2, 0.0], [-4.21, 6.93, 1.34], [-4.21, 6.93, 28.21], [2.11, 0.04, 0.0], [0.0, 1.77, 1.34], [0.0, 1.77, 28.21], [2.11, 5.2, 0.0], [0.0, 6.93, 1.34], [0.0, 6.93, 28.21], [6.32, 5.2, 0.0], [4.21, 6.93, 1.34], [4.21, 6.93, 28.21], [-2.1, 6.06, 2.51], [-4.2, 7.76, 3.77], [-2.1, 9.49, 4.95], [-4.2, 6.04, 6.17], [-2.09, 7.78, 7.35], [-4.18, 9.49, 8.6], [-2.08, 6.07, 9.72], [-4.16, 7.74, 11.01], [-2.09, 9.5, 12.26], [-4.35, 6.04, 13.44], [-2.1, 7.63, 14.77], [-4.23, 5.98, 16.16], [-2.13, 9.37, 17.28], [-4.23, 7.69, 18.55], [-2.12, 5.98, 19.73], [-4.22, 9.43, 20.95], [-2.11, 7.72, 22.16], [-4.22, 6.0, 23.37], [-2.11, 9.45, 24.59], [-4.22, 7.74, 25.77], [-2.11, 6.05, 27.04], [2.11, 0.9, 2.51], [0.01, 2.6, 3.77], [2.12, 4.32, 4.95], [0.02, 0.89, 6.18], [2.13, 2.6, 7.39], [0.02, 4.31, 8.58], [2.13, 0.86, 9.81], [0.05, 2.61, 11.02], [2.15, 4.38, 12.23], [0.02, 0.98, 13.41], [2.12, 2.53, 14.84], [-0.03, 0.75, 16.14], [2.07, 4.24, 17.29], [-0.02, 2.53, 18.53], [2.09, 0.82, 19.72], [-0.01, 4.27, 20.95], [2.1, 2.56, 22.16], [-0.01, 0.84, 23.37], [2.1, 4.29, 24.59], [-0.0, 2.58, 25.77], [2.1, 0.89, 27.03], [2.11, 6.06, 2.51], [0.01, 7.76, 3.77], [2.12, 9.49, 4.96], [0.02, 6.04, 6.17], [2.12, 7.76, 7.38], [0.01, 9.49, 8.6], [2.12, 6.03, 9.77], [0.06, 7.76, 11.07], [2.14, 9.48, 12.26], [-0.16, 3.83, 13.63], [2.06, 7.66, 14.75], [0.01, 5.91, 16.07], [2.1, 9.39, 17.28], [-0.01, 7.67, 18.53], [2.09, 5.98, 19.73], [-0.01, 9.43, 20.94], [2.1, 7.72, 22.16], [-0.01, 6.0, 23.37], [2.1, 9.45, 24.59], [-0.0, 7.74, 25.77], [2.1, 6.05, 27.03], [6.32, 6.06, 2.51], [4.22, 7.76, 3.78], [6.33, 9.49, 4.95], [4.22, 6.04, 6.17], [6.34, 7.76, 7.39], [4.23, 9.47, 8.59], [6.34, 6.06, 9.83], [4.25, 7.76, 10.98], [6.42, 10.81, 12.37], [4.25, 6.07, 13.39], [6.2, 7.61, 14.87], [4.19, 5.96, 16.15], [6.31, 9.4, 17.3], [4.2, 7.69, 18.55], [6.31, 5.97, 19.73], [4.2, 9.43, 20.95], [6.31, 7.71, 22.16], [4.2, 6.0, 23.37], [6.31, 9.45, 24.59], [4.21, 7.74, 25.77], [6.32, 6.05, 27.04], [-2.1, 8.63, 2.48], [-4.2, 5.19, 3.73], [-2.1, 6.9, 4.95], [-4.2, 8.63, 6.18], [-2.09, 5.18, 7.38], [-4.19, 6.9, 8.6], [-2.06, 8.61, 9.87], [-4.18, 10.33, 11.04], [-4.17, 8.58, 13.4], [-2.13, 10.24, 14.76], [-4.23, 8.53, 16.11], [-2.11, 6.82, 17.24], [-4.23, 10.26, 18.5], [-2.12, 8.56, 19.71], [-4.22, 6.84, 20.95], [-2.12, 5.14, 22.16], [-4.22, 8.59, 23.37], [-2.11, 6.87, 24.6], [-4.22, 5.16, 25.82], [-2.11, 8.61, 27.06], [2.11, 3.47, 2.48], [0.01, 0.03, 3.73], [2.12, 1.74, 4.95], [0.01, 3.46, 6.18], [2.12, 0.02, 7.4], [0.02, 1.75, 8.63], [2.16, 3.44, 9.84], [0.04, 5.14, 10.98], [2.09, 1.82, 12.31], [2.2, 5.05, 14.75], [-0.03, 3.29, 16.04], [2.07, 1.67, 17.25], [-0.01, 5.09, 18.51], [2.09, 3.4, 19.71], [-0.01, 1.68, 20.94], [2.1, -0.02, 22.16], [-0.01, 3.43, 23.37], [2.1, 1.71, 24.6], [-0.0, 0.01, 25.82], [2.1, 3.45, 27.06], [2.11, 8.63, 2.48], [0.01, 5.19, 3.73], [2.12, 6.9, 4.95], [0.01, 8.63, 6.18], [2.12, 5.18, 7.38], [0.01, 6.91, 8.61], [2.1, 8.61, 9.83], [0.02, 10.35, 11.05], [2.22, 6.93, 12.22], [-0.0, 8.87, 13.43], [2.1, 10.28, 14.78], [-0.02, 8.48, 16.09], [2.09, 6.82, 17.24], [-0.01, 10.26, 18.5], [2.1, 8.56, 19.71], [-0.01, 6.84, 20.94], [2.1, 5.14, 22.16], [-0.01, 8.59, 23.37], [2.1, 6.87, 24.6], [-0.0, 5.16, 25.82], [2.1, 8.61, 27.06], [6.32, 8.63, 2.48], [4.22, 5.19, 3.73], [6.33, 6.91, 4.96], [4.23, 8.62, 6.18], [6.34, 5.19, 7.4], [4.24, 6.9, 8.6], [6.36, 8.69, 9.93], [4.22, 10.35, 11.03], [6.38, 7.0, 12.32], [4.32, 8.65, 13.36], [6.2, 10.17, 14.84], [4.18, 8.52, 16.1], [6.31, 6.81, 17.28], [4.2, 10.27, 18.5], [6.3, 8.56, 19.72], [4.2, 6.84, 20.95], [6.31, 5.13, 22.16], [4.2, 8.59, 23.37], [6.31, 6.87, 24.6], [4.21, 5.16, 25.82], [6.32, 8.61, 27.06], [-0.05, 6.25, 13.49]]}, "notes_on_the_results": {"doubts": ["For W in place of Al, with one Al vacancy, at the boundary: its route along [1-10] passes a form with an atom on another element's site, and such routes weren't sought systematically.", "For W in place of Al, with one Al vacancy, at the boundary: its route along [11-1] passes a form with an atom on another element's site, and such routes weren't sought systematically.", "For W in place of Al, with one Al vacancy, in the perfect crystal: the final single point at its highest point in any direction is magnetic, which lowers it by 0.06 eV in r²SCAN, and it wasn't relaxed in that state."]}, "run_times": ["search for forms and paths on the learned potential PET-MAD (191 atoms): 1,634 s on 16 vCPUs (Intel Xeon).", "r²SCAN relaxations of forms, paths and saddles in the DFT code, 7 runs (191 atoms): 25 to 118 s each on one H100.", "force constants on the learned potential PET-MAD, from which DFT's optimiser starts, 5 runs (191 atoms): 98 to 410 s each on 8 vCPUs (AMD EPYC, Intel Xeon).", "search for forms and paths on the learned potential PET-MAD, 9 runs (127 to 191 atoms): 2 to 241 s each on 8 vCPUs (AMD EPYC, Intel Xeon).", "r²SCAN single point, with a search for lower electronic states, in the DFT code, 13 runs (127 to 191 atoms): 36 to 84 s each on one H100.", "PBEsol stresses of the perfect crystal, for its lattice, in the DFT code (2 atoms): 10 s on 16 vCPUs (AMD EPYC).", "PBEsol single point, with a search for lower electronic states, in the DFT code, 6 runs (127 to 191 atoms): 19 to 33 s each on one H100.", "RPBE stresses of the perfect crystal, for its lattice, in the DFT code (2 atoms): 8 s on 16 vCPUs (AMD EPYC).", "RPBE single point, with a search for lower electronic states, in the DFT code, 6 runs (127 to 191 atoms): 24 to 41 s each on one H100.", "r²SCAN single point, with a search for lower electronic states, in the DFT code, 2 runs (128 to 192 atoms): 207 to 923 s each on 16 vCPUs (AMD EPYC).", "PBEsol single point, with a search for lower electronic states, in the DFT code, 2 runs (128 to 192 atoms): 87 to 437 s each on 16 vCPUs (AMD EPYC).", "RPBE single point, with a search for lower electronic states, in the DFT code, 2 runs (128 to 192 atoms): 80 to 378 s each on 16 vCPUs (AMD EPYC).", "r²SCAN relaxations of forms, paths and saddles in the DFT code, 3 runs (127 atoms): 395 to 666 s each on 8 vCPUs (AMD EPYC 9755)."]}